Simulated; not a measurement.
{"formula": "Pt2Ga5", "space_group": "C2/c", "property": "relaxed structure and formation energy", "method": {"name": "r²SCAN", "program": "our DFT code", "known_error": "On alloys and other crystals with few anions or none in our tests, it missed measured formation enthalpies by 0.05 eV per atom and volumes by 1.5% on average. Its competing phases and elements may have used any of our builds. Put on one zero, their energies agreed within 0.13 meV per atom in nine of ten, but about one magnetic run in fifty ended in another state."}, "notes": ["The values with spin–orbit coupling rest on a further run, with no atom moved. All the others leave it out. In our tests on six compounds, our DFT code and VASP differed by 0.01 eV per atom on average in the coupling's effect on the formation energy.", "The hull is built from a list of measured and predicted phases of these elements, in the same method. Most of those were relaxed by a learned potential and then loosely by DFT, which in a few left the potential's cell as it was.", "In our tests the cohesive energies of 22 transition metals missed by 0.4 eV per atom on average, and a compound carries its elements' errors in proportion.", "The states at the Fermi level are averaged over about 0.1 eV.", "A label such as Ga1 counts that element's sites, in the structure's order.", "The formation energy is relative to fcc Pt and α-Ga.", "Our list of phases has no other structure of this formula, so none was compared."], "values": {"formation_energy_eV_per_atom": -0.46, "energy_above_hull_meV_per_atom": 83, "cohesive_energy_eV_per_atom": 4.11, "band_gap_eV": 0.0, "states_at_fermi_level_per_eV_per_atom": 0.18, "unenhanced_sommerfeld_coefficient_mJ_per_K2_per_mol_of_atoms": 0.43, "density_g_per_cm3": 10.17, "volume_Å3_per_atom": 17.23, "magnetic_order": "none", "formation_energy_with_spin_orbit_eV_per_atom": -0.447, "band_gap_with_spin_orbit_eV": 0.0, "states_at_fermi_level_with_spin_orbit_per_eV_per_atom": 0.18, "dimensions_of_bonding": 3, "is_polar": false, "nearest_neighbours_Å": {"Pt–Ga": 2.5}, "neighbours": {"Pt": "8 Ga at 2.50 to 2.63 Å", "Ga1": "4 Pt (2 at 2.62 and 2 at 2.63 Å) and 4 Ga (2 at 2.67 and 2 at 2.87 Å)", "Ga2": "3 Pt (1 at 2.50, 1 at 2.57 and 1 at 2.59 Å) and 5 Ga at 2.62 to 3.23 Å", "Ga3": "3 Pt (2 at 2.57 and 1 at 2.59 Å) and 7 Ga (2 at 2.62 to 2.67 and 5 at 3.20 to 3.30 Å)"}, "shortest_distances_of_other_pairs_Å": {"Pt–Pt": 3.23}, "lowest_mixture_of_other_formulas": [{"formula": "PtGa2", "space_group": "Fm-3m", "share_of_atoms": 0.714, "formation_energy_eV_per_atom": -0.63, "structure_is_from": "the Materials Project"}, {"formula": "PtGa5", "space_group": "P2_1/m", "share_of_atoms": 0.286, "formation_energy_eV_per_atom": -0.323, "structure_is_from": "the Materials Project"}], "energy_above_that_mixture_meV_per_atom": 83}, "structure": {"cell": {"a": 12.087, "b": 6.25, "c": 6.424, "beta": 96.28}, "sites": [["Pt", "8f", 0.1032, 0.2273, 0.1105], ["Ga", "4e", 0, 0.8944, 0.25], ["Ga", "8f", 0.0944, 0.3892, 0.4646], ["Ga", "8f", 0.218, 0.0402, 0.85]], "relaxed_in": "r²SCAN", "before_relaxation": {"source": "a calculated one from the Alexandria database", "space_group": "C2/c", "cell": {"a": 12.482, "b": 6.119, "c": 6.612, "beta": 97.59}, "sites": [["Pt", "8f", 0.106, 0.2258, 0.1006], ["Ga", "4e", 0, 0.8959, 0.25], ["Ga", "8f", 0.0919, 0.383, 0.452], ["Ga", "8f", 0.2199, 0.0352, 0.8498]]}}, "notes_on_the_results": {"notes": ["DFT reaches this structure both by itself and after a learned potential has taken the relaxation's first steps. No distortion of lower symmetry was looked for, except any that an order of spins or orbitals brings, so the crystal may be unstable against one.", "No moments survive from a start with parallel spins.", "Its electrons could fill whole bands, but these overlap the next by at least 1.32 eV."]}, "run_times": {"relaxation_and_ground_state": ["The learned potential PET-MAD, first guess at the structure, which DFT may not use (14 atoms): 15 s on 4 vCPUs (AMD EPYC).", "Our DFT code, r²SCAN single point, 3 runs (14 atoms): from 12 s (48 k-points, spin-polarised) to 22 s (144 k-points, light settings) on 4 vCPUs (AMD EPYC), summing to 47 s.", "Our DFT code, r²SCAN single point, 2 runs (14 atoms): 6 s (144 k-points, spin-polarised, light settings) and 8 s (384 k-points) on 16 vCPUs (AMD EPYC).", "Our DFT code, r²SCAN relaxation, 3 runs (14 atoms): from 17 s (162 k-points, 8 steps) to 20 s (384 k-points, 6 steps) on 16 vCPUs, summing to 57 s.", "Our DFT code, r²SCAN single point with band energies (14 atoms, 200 k-points, bands at 283 k-points): 38 s on 16 vCPUs (Intel Xeon).", "Our DFT code, r²SCAN single point with density of states (14 atoms, 90 k-points, 720-point k-mesh for the density of states): 8 s on 16 vCPUs (AMD EPYC).", "Our DFT code, r²SCAN+SOC single point with density of states (14 atoms, 90 k-points, 720-point k-mesh for the density of states): 66 s on 16 vCPUs (Intel Xeon).", "Together these used 53 vCPU-minutes."]}}